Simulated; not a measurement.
{"material": "amorphous Si₈₄Ba₆B₅La₅ oxynitride with 22% N", "nominal_atomic_percent": {"B": 1.85, "Ba": 2.22, "La": 1.85, "N": 13.86, "O": 49.14, "Si": 31.08}, "how_its_cells_were_made": "The learned potential PET-MAD-S 1.6 cooled 6 melts of about 99 atoms (starting temperature 4300 to 4500 K) at 120 K/ps, with its pressure corrected to DFT's, to 45% of their starting temperature, and then to 300 K in a few ps. VASP, in r²SCAN+rVV10 without spin, then relaxed each glass's atoms and volume at 0 K. Springs kept the hot anions from pairing. So fast a quench leaves more disorder than a real glass has, and the composition may really crystallise or unmix.", "cell": "Number 5 of 6. One cell's values scatter about the glass's.", "atoms_in_the_cell": {"B": 2, "Ba": 2, "La": 2, "N": 14, "O": 49, "Si": 31}, "structure": {"method": "A learned potential's quench, last relaxed in r²SCAN+rVV10 by our DFT code.", "cubic_cell_side_angstrom": 11.142, "positions_angstrom": {"B": [[1.51, 10.9, 5.15], [2.82, 7.02, 3.86]], "Ba": [[0.96, 4.32, 10.59], [10.26, 5.3, 6.55]], "La": [[3.8, 2.25, 2.01], [8.75, 8.46, 4.99]], "N": [[0.72, 3.26, 6.36], [3.46, 2.55, 5.75], [9.46, 0.16, 0.96], [3.23, 4.64, 1.97], [6.59, 6.3, 7.27], [8.1, 3.54, 3.2], [5.54, 3.57, 6.6], [1.89, 3.05, 3.66], [1.42, 6.91, 11.02], [3.01, 9.42, 10.48], [2.03, 8.2, 3.96], [0.83, 8.84, 9.43], [0.93, 1.01, 5.38], [5.49, 2.34, 3.83]], "O": [[0.71, 11.07, 10.98], [5.35, 4.02, 0.55], [4.75, 6.65, 0.69], [10.33, 4.12, 8.9], [9.24, 9.89, 3.3], [9.89, 6.74, 10.6], [5.49, 9.0, 0.21], [2.49, 10.83, 4.13], [7.15, 0.35, 10.62], [6.07, 9.29, 7.01], [3.42, 9.45, 2.03], [2.37, 0.47, 9.14], [10.07, 1.07, 7.4], [1.72, 7.21, 6.61], [8.88, 2.21, 10.07], [3.42, 2.77, 8.33], [8.15, 1.15, 3.32], [6.35, 7.88, 2.38], [8.62, 5.78, 1.73], [3.23, 5.11, 7.18], [7.47, 0.31, 7.7], [10.53, 8.86, 0.65], [8.29, 4.69, 10.51], [1.52, 2.19, 1.18], [8.78, 5.99, 4.39], [7.31, 7.11, 11.1], [0.83, 10.21, 2.29], [5.73, 4.29, 9.05], [6.28, 7.73, 4.96], [4.45, 2.05, 10.31], [4.14, 6.96, 3.58], [0.52, 4.46, 2.24], [10.79, 7.62, 5.29], [6.39, 5.54, 3.32], [10.49, 2.09, 2.82], [4.86, 0.29, 8.33], [1.14, 9.78, 5.86], [9.57, 2.38, 5.29], [4.68, 0.11, 0.76], [9.22, 9.7, 6.84], [9.34, 10.8, 9.38], [3.16, 7.16, 8.84], [5.62, 0.71, 5.93], [3.52, 4.69, 10.39], [6.44, 1.88, 1.46], [2.13, 5.84, 4.15], [6.99, 10.55, 1.92], [7.97, 3.94, 7.96], [4.23, 7.51, 6.48]], "Si": [[4.14, 5.18, 0.74], [9.23, 2.4, 3.75], [8.87, 3.7, 9.33], [10.96, 10.38, 1.0], [2.0, 4.68, 3.04], [3.86, 3.63, 7.0], [1.11, 8.2, 5.45], [8.03, 5.28, 3.19], [2.18, 9.64, 3.05], [8.77, 0.64, 10.53], [4.8, 3.66, 10.16], [0.73, 2.79, 2.41], [3.1, 6.73, 7.29], [5.16, 2.25, 5.47], [5.85, 7.64, 6.61], [6.01, 10.94, 7.23], [2.25, 7.91, 9.95], [1.83, 2.51, 5.31], [4.09, 9.71, 0.57], [6.5, 4.66, 7.62], [6.87, 2.36, 2.97], [8.52, 10.9, 2.34], [6.3, 0.37, 0.82], [0.01, 7.81, 10.72], [8.56, 6.08, 0.14], [3.76, 1.29, 8.96], [5.74, 7.0, 3.61], [6.05, 7.62, 0.8], [9.05, 10.97, 7.77], [1.65, 10.32, 9.9], [10.87, 1.88, 6.27]]}}, "density": {"method": "The volume that VASP's r²SCAN+rVV10 gave after the learned potential's quench.", "known_error": "It was 4% from the measured density (root mean square) in 45 oxide glasses and dense films.", "g_per_cm3": 2.91}, "thermal_conductivity": {"method": "Calculated by the harmonic theory of Allen and Feldman, in r²SCAN+rVV10 without spin, by our plane-wave PAW DFT code. That relaxed the cell's atoms again at its volume, to 0.003 eV/Å, and found its force constants by perturbation theory, at 500 eV and Γ. They were interpolated to 4×4×4 wavevectors, with the long-ranged forces of the Born charges. A mode's diffusivity sums its couplings to the others by the heat flux, and we gave that sum's delta function a Gaussian's standard deviation of 1.5 meV, which is four spacings of the lower half of the modes. The modes have Bose–Einstein statistics, and the structure is frozen at every temperature. Anharmonicity, the long free paths of sound waves, any electrons' heat and a film's interfaces are left out.", "known_error": "It usually reads low, and it failed its check on films. For about 55 bulk oxide glasses at room temperature, it gave a median 0.8 of the measured value, and 0.65 to 1.1 for eight in ten. About a quarter of those were measured as diffusivities, which we multiplied by our own heat capacities. For 19 oxide and nitride films the median was 0.8 too, but that range was 0.5 to 1.6, and it predicted the changes between one laboratory's films no better than assuming none. In–Zn and In–Ga–Zn oxides read 0.45 to 0.75, and no oxide of Hf or Zr could be checked. Other temperatures are nearly unchecked, and the cold values can be much lower still, as Si₃N₄'s was at 100 K.", "at_300_k_w_per_m_k": 0.851, "along_x_y_and_z_at_300_k_w_per_m_k": [0.879, 0.927, 0.747], "by_temperature_w_per_m_k": {"100 K": 0.397, "150 K": 0.567, "200 K": 0.69, "250 K": 0.782, "300 K": 0.851, "400 K": 0.947, "500 K": 1.01, "600 K": 1.05}}, "dielectric_response": {"method": "Perturbation theory in r²SCAN+rVV10 by our DFT code, on a shifted 2×2×2 mesh, with the ions' part from the harmonic modes at Γ. One soft mode can dominate that part in a cell.", "known_error": "These weren't themselves checked against measurements. In 356 oxide cells both constants were a median 2% above those of a method in VASP, whose static constant erred by about 25% against measured oxides. That one was 1.6 to 1.8 times too high for five of nine films with much La or Zr, and only 0.4 to 0.6 of the four highest measured constants, those of Nb₂O₅, SrTa₂O₆, LaLuO₃ and a bismuth borate.", "electronic_dielectric_constant": 2.72, "static_dielectric_constant": 6.03, "mean_born_charges_e": {"B": 2.27, "Ba": 2.62, "La": 3.79, "N": -2.06, "O": -1.79, "Si": 3.2}}, "run_times": ["r²SCAN+rVV10 relaxation, perturbation theory with a field and Allen–Feldman sums in our DFT code (100 atoms): 420 s on 16 vCPUs (AMD EPYC)."]}